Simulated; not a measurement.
{"series": "the passivants of one O vacancy (at O213, a vacancy of O) in a stack of amorphous HfO₂ on amorphous In₃GaZn₂O₈, by the passivant", "what_changes": "the passivant", "about": "These values are gathered from the members' own records, and the series may have further members that aren't given here. A pair of members is compared in the methods that have both. The methods disagree on it if two put it in opposite orders, each by more than any stated margin, and it's otherwise too close to tell if one is within that margin. Signs are counted likewise. A percentage is null where the mean size is within the margin. Agreement between methods doesn't show that they're right.", "quantities": [{"quantity": "the binding energy against the free atoms or radicals, in eV, with the Fermi level at mid-gap in amorphous In₃GaZn₂O₈", "methods_and_checks": ["Plane-wave PAW DFT, with waves that fade out about a cutoff of 510 eV and end at 561, the one k-point (¼, ¼, ¼) and 0.01 eV of Gaussian smearing. The meta-GGA r²SCAN and the screened hybrid HSE06 each relaxed all the atoms, at a fixed lattice. The learned potential PET-MAD proposed the forms. Each defect is in its lowest held charge, and a group such as OH is whole unless a note says otherwise. A layer's band edges are calculated apart, in the same functional on a k-mesh, and lined up by the potential at its inner atoms. They are the bulk material's, and lack a thin layer's confinement, though a monolayer's are those of the lone sheet. A crystal's have r²SCAN's shift from spin–orbit coupling, which nothing else has, and a glass's lie in the tails of its bands. Against 10 measured activation energies of H₂'s reaction with dangling bonds and of the H's loss, with zero-point terms, HSE06 was 0.35 eV off on average (16% of their size). That missed our marks, but beat predicting no change between like cases. The others' mean misses were: HISS 0.36 eV (17%), r²SCAN 0.39 eV (18%). At the Si and Ge of a channel, its barriers counted from H₂ in the gas were on average 0.33 eV too low (21%), and its energies to free an H atom 0.48 eV too high (18%). Some of the measured barriers count from H₂ dissolved in the oxide, which could move that first error by 0.1 eV (6%) either way. Those are all in Si, SiGe, SiC or SiO₂, and no other material's, passivant's or step's energy was checked. r²SCAN's anharmonic X–H stretches were on average 2.6% from 12 measured ones, some of them on free surfaces. That failed our check, as it did no better between like cases than predicting no change. Against 10 measured levels of dangling bonds at Si and SiC under SiO₂, HSE06 was 0.58 eV off on average (28% of the gap). That failed our check, as it did no better between like cases than predicting no change. On Si its +1/0 levels were on average 0.31 eV too low (28%), and its 0/−1 levels 0.13 eV too high (12%). On SiC those of a C adatom over a second-layer C, which may not be the measured centre, were 2.01 eV too high (62%). Against 46 measured levels of main-group defects in bulk crystals, placed in the middle of such stacks' channels, HSE06 gave a value for 43, and was 0.13 eV off on average (7% of the gap). That missed our marks, but beat predicting no change between like cases. Against 24 measured levels of transition metals placed likewise, HSE06 was 0.18 eV off on average (13% of the gap). That passed our check. Against 9 measured levels in insulators, which are less surely assigned, HSE06 gave a value for 7, and was 0.54 eV off on average (8% of the insulator's calculated gap), mostly too low. That missed our marks, but beat predicting no change between like cases. Against 36 measured valence offsets at insulators, HSE06 was 0.73 eV off on average (36% of their size), mostly too low. That missed our marks, but beat predicting no change between like cases. HSE06's isotropic hyperfine couplings were a median of 22% from 9 measured ones. That missed our marks, but beat predicting no change between like cases."], "members": [{"member": "F", "note": "At mid-gap HSE06 has the charge +2 when bare, and +1 with the passivant. Bare: In HSE06's charge +2 every held start rebonded, so that the defect left the site at which it was made, or spread into the glass. A level to a charge that stayed includes that rearrangement, which needn't be undone when the carrier returns.", "HSE06": 3.64, "HISS": 3.85, "r²SCAN": 4.22}, {"member": "H", "note": "At mid-gap HSE06 has the charge +2 when bare, and +2 with the passivant. In HSE06's charge +3 the passivant has left the vacancy's neighbours, and bonds only to O72. The stack's own O72 lies within 1.2 Å of the vacant site, so that charge's energies and levels aren't those of an open vacancy. In HSE06's charge +2 the passivant has left the vacancy's neighbours, and bonds only to O209. That charge's energies and levels are those of the open vacancy with the passivant beside it. In HSE06's charge +1 the passivant has left the vacancy's neighbours, and bonds only to O209. That charge's energies and levels are those of the open vacancy with the passivant beside it. Bare: In HSE06's charge +2 every held start rebonded, so that the defect left the site at which it was made, or spread into the glass. A level to a charge that stayed includes that rearrangement, which needn't be undone when the carrier returns. With the passivant: In r²SCAN charge +3 lies 1.69 eV lower, by its relaxation alone, once the defect has moved to a site nearby, which isn't counted here. With the passivant: In HSE06 these atoms have left their sites in the clean stack, by up to 1.7 Å: in charge +3, O72. The energies and levels of such a charge include that rearrangement. With the passivant: In charge +3 the atoms ended in different forms in HSE06 and r²SCAN, so part of their difference is one of structure.", "HSE06": 2.03, "HISS": 2.0, "r²SCAN": 2.06}], "agreement": {"margin": 0.05, "all methods": {"on_each_member's_sign": {"agree": 2, "disagree": 0}, "on_each_pair's_order": {"agree": 1, "disagree": 0}}, "HISS against HSE06": {"on_each_member's_sign": {"agree": 2, "disagree": 0}, "on_each_pair's_order": {"agree": 1, "disagree": 0}, "mean_difference": 0.09, "mean_absolute_difference_as_percent_of_the_mean_size": 4.2, "mean_absolute_difference_in_changes_between_members_as_percent_of_their_mean_size": 14.9}, "r²SCAN against HSE06": {"on_each_member's_sign": {"agree": 2, "disagree": 0}, "on_each_pair's_order": {"agree": 1, "disagree": 0}, "mean_difference": 0.305, "mean_absolute_difference_as_percent_of_the_mean_size": 10.8, "mean_absolute_difference_in_changes_between_members_as_percent_of_their_mean_size": 34.2}}}, {"quantity": "the energy that passivation takes up, in eV, with atoms exchanged with their elements and the Fermi level at mid-gap in amorphous In₃GaZn₂O₈", "methods_and_checks": ["Plane-wave PAW DFT, with waves that fade out about a cutoff of 510 eV and end at 561, the one k-point (¼, ¼, ¼) and 0.01 eV of Gaussian smearing. The meta-GGA r²SCAN and the screened hybrid HSE06 each relaxed all the atoms, at a fixed lattice. The learned potential PET-MAD proposed the forms. Each defect is in its lowest held charge, and a group such as OH is whole unless a note says otherwise. A layer's band edges are calculated apart, in the same functional on a k-mesh, and lined up by the potential at its inner atoms. They are the bulk material's, and lack a thin layer's confinement, though a monolayer's are those of the lone sheet. A crystal's have r²SCAN's shift from spin–orbit coupling, which nothing else has, and a glass's lie in the tails of its bands. Against 10 measured activation energies of H₂'s reaction with dangling bonds and of the H's loss, with zero-point terms, HSE06 was 0.35 eV off on average (16% of their size). That missed our marks, but beat predicting no change between like cases. The others' mean misses were: HISS 0.36 eV (17%), r²SCAN 0.39 eV (18%). At the Si and Ge of a channel, its barriers counted from H₂ in the gas were on average 0.33 eV too low (21%), and its energies to free an H atom 0.48 eV too high (18%). Some of the measured barriers count from H₂ dissolved in the oxide, which could move that first error by 0.1 eV (6%) either way. Those are all in Si, SiGe, SiC or SiO₂, and no other material's, passivant's or step's energy was checked. r²SCAN's anharmonic X–H stretches were on average 2.6% from 12 measured ones, some of them on free surfaces. That failed our check, as it did no better between like cases than predicting no change. Against 10 measured levels of dangling bonds at Si and SiC under SiO₂, HSE06 was 0.58 eV off on average (28% of the gap). That failed our check, as it did no better between like cases than predicting no change. On Si its +1/0 levels were on average 0.31 eV too low (28%), and its 0/−1 levels 0.13 eV too high (12%). On SiC those of a C adatom over a second-layer C, which may not be the measured centre, were 2.01 eV too high (62%). Against 46 measured levels of main-group defects in bulk crystals, placed in the middle of such stacks' channels, HSE06 gave a value for 43, and was 0.13 eV off on average (7% of the gap). That missed our marks, but beat predicting no change between like cases. Against 24 measured levels of transition metals placed likewise, HSE06 was 0.18 eV off on average (13% of the gap). That passed our check. Against 9 measured levels in insulators, which are less surely assigned, HSE06 gave a value for 7, and was 0.54 eV off on average (8% of the insulator's calculated gap), mostly too low. That missed our marks, but beat predicting no change between like cases. Against 36 measured valence offsets at insulators, HSE06 was 0.73 eV off on average (36% of their size), mostly too low. That missed our marks, but beat predicting no change between like cases. HSE06's isotropic hyperfine couplings were a median of 22% from 9 measured ones. That missed our marks, but beat predicting no change between like cases."], "members": [{"member": "F", "note": "At mid-gap HSE06 has the charge +2 when bare, and +1 with the passivant. Bare: In HSE06's charge +2 every held start rebonded, so that the defect left the site at which it was made, or spread into the glass. A level to a charge that stayed includes that rearrangement, which needn't be undone when the carrier returns.", "HSE06": -2.87, "HISS": -3.2, "r²SCAN": -3.37}, {"member": "H", "note": "At mid-gap HSE06 has the charge +2 when bare, and +2 with the passivant. In HSE06's charge +3 the passivant has left the vacancy's neighbours, and bonds only to O72. The stack's own O72 lies within 1.2 Å of the vacant site, so that charge's energies and levels aren't those of an open vacancy. In HSE06's charge +2 the passivant has left the vacancy's neighbours, and bonds only to O209. That charge's energies and levels are those of the open vacancy with the passivant beside it. In HSE06's charge +1 the passivant has left the vacancy's neighbours, and bonds only to O209. That charge's energies and levels are those of the open vacancy with the passivant beside it. Bare: In HSE06's charge +2 every held start rebonded, so that the defect left the site at which it was made, or spread into the glass. A level to a charge that stayed includes that rearrangement, which needn't be undone when the carrier returns. With the passivant: In r²SCAN charge +3 lies 1.69 eV lower, by its relaxation alone, once the defect has moved to a site nearby, which isn't counted here. With the passivant: In HSE06 these atoms have left their sites in the clean stack, by up to 1.7 Å: in charge +3, O72. The energies and levels of such a charge include that rearrangement. With the passivant: In charge +3 the atoms ended in different forms in HSE06 and r²SCAN, so part of their difference is one of structure.", "HSE06": 0.24, "HISS": 0.26, "r²SCAN": 0.27}], "agreement": {"margin": 0.05, "all methods": {"on_each_member's_sign": {"agree": 2, "disagree": 0}, "on_each_pair's_order": {"agree": 1, "disagree": 0}}, "HISS against HSE06": {"on_each_member's_sign": {"agree": 2, "disagree": 0}, "on_each_pair's_order": {"agree": 1, "disagree": 0}, "mean_difference": -0.155, "mean_absolute_difference_as_percent_of_the_mean_size": 11.3, "mean_absolute_difference_in_changes_between_members_as_percent_of_their_mean_size": 11.3}, "r²SCAN against HSE06": {"on_each_member's_sign": {"agree": 2, "disagree": 0}, "on_each_pair's_order": {"agree": 1, "disagree": 0}, "mean_difference": -0.235, "mean_absolute_difference_as_percent_of_the_mean_size": 17.0, "mean_absolute_difference_in_changes_between_members_as_percent_of_their_mean_size": 17.0}}}]}